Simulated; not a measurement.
{"material": "amorphous Nb₀.₉Al₀.₁O₂.₄ on Ge", "family": "amorphous insulators on silicon, germanium and other cubic channels", "design": {"channel": "Ge", "host": "Nb", "guest": "Al", "share": 0.1, "nitrogen": 0}, "what": "one periodic stack of amorphous Nb₀.₉Al₀.₁O₂.₄ and Ge(001), with two interfaces", "formula": "Al4Nb34Ge88O107", "method": "A stack is periodic, with two abrupt interfaces on Ge(001), and has no native oxide, interlayer, hydrogen or fixed charge. The insulator has just enough extra anions to take the electrons of the faces' cut bonds. The insulator was melted and quenched between the faces by the learned potential PET-MAD, with every mass set to 25 u, under restraints that keep the channel whole, its back bonds free of anions, the anions apart and the film unpolarised. Then r²SCAN relaxed it for up to about eight steps at one k-point, with the channel's inner planes held, and lined up the two sides by the potentials at their atoms. The insulator's edges are medians over 6 cells of the glass alone, which PET-MAD quenched and r²SCAN relaxed. They are from PBE0 with 1/ε∞ of exact exchange, in one snapshot of PET-MAD's zero-point and 300 K vibrations. The channel's edges are HSE06's at r²SCAN's lattice, with the valence edge raised as spin–orbit coupling raises r²SCAN's. The code is our DFT code, but for the channel's lattice and spin–orbit shift and the glass's ε∞, which are VASP's.", "check_against_measurements": {"summary": "This method failed its check, against internal photoemission from one group on 12 channels and photoemission from seven groups on silicon. Between channels, a change in the insulator's conduction edge over the channel's valence edge was 0.68 eV off (root mean square), where 0.5 was allowed and predicting no change gives 0.70. A change of insulator was 0.69 eV off for electrons, against 0.64, and 0.87 for holes, against 0.92. Without silica, both were about twice as far off as predicting no change. Against internal photoemission, the conduction edges of insulators other than silica lay 0.5 eV too low on silicon, on average, and 0.5 eV too high on germanium. Barriers for holes were 0.7 eV too high on average, and Al₂O₃'s and HfO₂'s on silicon 0.9 to 2.3 eV too high. Nine of the alloy channels weren't compared, SiGe among them. The channel's gap, which the barrier for electrons subtracts, is unchecked, as are the density, the permittivity and the bonds.", "properties": {}}, "caveats": ["The potential feels no long-range field, and it sets where the ions near the interface end up, and so the interface's dipole. Melting eight pairs again in r²SCAN moved their mean barriers by up to 0.7 eV, and the standard errors leave that out.", "A stack has a gap if r²SCAN gives it over 0.3 eV at its one k-point. The others are averaged in, and the mean is unsound if they are the majority.", "By our own rule, a cell is partly crystallised if its cations' strongest Bragg peak is over half a perfect crystal's. Glassy ones have 0.15 to 0.4 of it, and some lie between.", "The hybrid's gaps of these glasses can miss those of real films by about 2 eV either way. Silica's is 9.9 eV against a measured 8.9 (Afanas'ev and Stesmans, 2000)."], "this_stack": {"electron_barrier_ev": 0.528, "hole_barrier_ev": 4.207, "r2scan_gap_at_one_k_point_ev": 0.118}, "mean_of_all_stacks": {"electron_barrier_ev": 1.015, "hole_barrier_ev": 3.721, "percent_with_a_gap": 70.0}, "partly_crystallised": false, "strongest_bragg_peak_of_the_cations": 0.218, "mean_atom_of_the_channel_faces": {"bonds_to_insulator_anions": 2.125, "bonds_to_insulator_cations": 0.0, "bonds_along_the_face": 0.0, "share_with_under_four_bonds": 0.0}, "largest_force_left_ev_angstrom": 0.08, "quench_ps": 13.8, "structure_from_learned_potential": {"lattice_angstrom": [[11.361, 0.0, 0.0], [0.0, 11.361, 0.0], [0.0, 0.0, 40.6]], "sites_fractional": [["Ge", 0.0079, 0.9703, 0.3512], ["Ge", 0.2888, 0.2761, 0.3497], ["Ge", 0.9518, 0.4564, 0.3539], ["Ge", 0.2559, 0.7617, 0.3469], ["Ge", 0.5349, 0.0568, 0.3532], ["Ge", 0.7501, 0.2497, 0.3433], ["Ge", 0.4956, 0.4885, 0.351], ["Ge", 0.7682, 0.7758, 0.3532], ["Ge", 0.1225, 0.3745, 0.3196], ["Ge", 0.3871, 0.1348, 0.3128], ["Ge", 0.1253, 0.869, 0.3103], ["Ge", 0.3802, 0.6231, 0.3159], ["Ge", 0.6203, 0.3773, 0.3121], ["Ge", 0.8873, 0.1164, 0.3167], ["Ge", 0.6243, 0.889, 0.3193], ["Ge", 0.8664, 0.6184, 0.3185], ["Ge", 0.0053, 0.2488, 0.2817], ["Ge", 0.2539, 0.0037, 0.2801], ["Ge", 0.9933, 0.7412, 0.2803], ["Ge", 0.2463, 0.5018, 0.282], ["Ge", 0.5036, 0.2534, 0.2772], ["Ge", 0.7531, 0.0003, 0.2812], ["Ge", 0.5032, 0.7548, 0.2823], ["Ge", 0.748, 0.5023, 0.28], ["Ge", 0.125, 0.125, 0.2448], ["Ge", 0.375, 0.375, 0.2448], ["Ge", 0.125, 0.625, 0.2448], ["Ge", 0.375, 0.875, 0.2448], ["Ge", 0.625, 0.125, 0.2448], ["Ge", 0.875, 0.375, 0.2448], ["Ge", 0.625, 0.625, 0.2448], ["Ge", 0.875, 0.875, 0.2448], ["Ge", 0.0, 0.0, 0.2099], ["Ge", 0.25, 0.25, 0.2099], ["Ge", 0.0, 0.5, 0.2099], ["Ge", 0.25, 0.75, 0.2099], ["Ge", 0.5, 0.0, 0.2099], ["Ge", 0.75, 0.25, 0.2099], ["Ge", 0.5, 0.5, 0.2099], ["Ge", 0.75, 0.75, 0.2099], ["Ge", 0.125, 0.375, 0.1749], ["Ge", 0.375, 0.125, 0.1749], ["Ge", 0.125, 0.875, 0.1749], ["Ge", 0.375, 0.625, 0.1749], ["Ge", 0.625, 0.375, 0.1749], ["Ge", 0.875, 0.125, 0.1749], ["Ge", 0.625, 0.875, 0.1749], ["Ge", 0.875, 0.625, 0.1749], ["Ge", 0.0, 0.25, 0.1399], ["Ge", 0.25, 0.0, 0.1399], ["Ge", 0.0, 0.75, 0.1399], ["Ge", 0.25, 0.5, 0.1399], ["Ge", 0.5, 0.25, 0.1399], ["Ge", 0.75, 0.0, 0.1399], ["Ge", 0.5, 0.75, 0.1399], ["Ge", 0.75, 0.5, 0.1399], ["Ge", 0.125, 0.125, 0.1049], ["Ge", 0.375, 0.375, 0.1049], ["Ge", 0.125, 0.625, 0.1049], ["Ge", 0.375, 0.875, 0.1049], ["Ge", 0.625, 0.125, 0.1049], ["Ge", 0.875, 0.375, 0.1049], ["Ge", 0.625, 0.625, 0.1049], ["Ge", 0.875, 0.875, 0.1049], ["Ge", 0.0005, 0.0042, 0.0717], ["Ge", 0.259, 0.2419, 0.0709], ["Ge", 0.0061, 0.4976, 0.0692], ["Ge", 0.2518, 0.7493, 0.0684], ["Ge", 0.5024, 0.9951, 0.0685], ["Ge", 0.7463, 0.2553, 0.0685], ["Ge", 0.5119, 0.4956, 0.0671], ["Ge", 0.7529, 0.7403, 0.0695], ["Ge", 0.1438, 0.3733, 0.0377], ["Ge", 0.3749, 0.1198, 0.0326], ["Ge", 0.1199, 0.882, 0.0368], ["Ge", 0.3884, 0.6289, 0.0341], ["Ge", 0.6297, 0.3637, 0.026], ["Ge", 0.8811, 0.1319, 0.0371], ["Ge", 0.618, 0.8544, 0.0356], ["Ge", 0.8802, 0.6166, 0.0327], ["Ge", 0.025, 0.2465, 0.0029], ["Ge", 0.2136, 0.0192, 0.9971], ["Ge", 0.9732, 0.7817, 0.0033], ["Ge", 0.2778, 0.4842, 0.0008], ["Ge", 0.4614, 0.2516, 0.9874], ["Ge", 0.7676, 0.9754, 0.0108], ["Ge", 0.4881, 0.7542, 0.9895], ["Ge", 0.8155, 0.4649, 0.9906], ["Nb", 0.6947, 0.1478, 0.9423], ["O", 0.0026, 0.6932, 0.8629], ["O", 0.372, 0.3793, 0.9812], ["O", 0.6285, 0.9499, 0.7022], ["O", 0.7975, 0.0477, 0.9112], ["Nb", 0.273, 0.9496, 0.5669], ["O", 0.0486, 0.7541, 0.9659], ["O", 0.4741, 0.8944, 0.9701], ["Nb", 0.8013, 0.1423, 0.8123], ["O", 0.0828, 0.9457, 0.8509], ["Nb", 0.4958, 0.0544, 0.8324], ["O", 0.8345, 0.7447, 0.8156], ["Nb", 0.2073, 0.7457, 0.9514], ["O", 0.7444, 0.3298, 0.7301], ["O", 0.2854, 0.9901, 0.4411], ["O", 0.1908, 0.5635, 0.8147], ["O", 0.9758, 0.609, 0.6917], ["O", 0.0064, 0.5462, 0.9214], ["O", 0.3838, 0.85, 0.5819], ["O", 0.0077, 0.7747, 0.6322], ["Nb", 0.4803, 0.9505, 0.6845], ["O", 0.3395, 0.7729, 0.4755], ["Al", 0.7344, 0.9503, 0.5627], ["Nb", 0.8963, 0.2155, 0.8977], ["O", 0.4887, 0.0721, 0.6479], ["O", 0.2866, 0.0848, 0.9107], ["O", 0.6925, 0.0621, 0.9815], ["O", 0.1134, 0.9889, 0.3835], ["O", 0.0665, 0.6251, 0.7588], ["O", 0.4851, 0.8562, 0.6435], ["O", 0.3544, 0.7032, 0.9661], ["O", 0.683, 0.2389, 0.8992], ["O", 0.399, 0.1274, 0.9639], ["O", 0.7697, 0.8548, 0.4663], ["O", 0.3097, 0.7256, 0.7771], ["Nb", 0.9888, 0.0892, 0.6768], ["O", 0.541, 0.3802, 0.8566], ["O", 0.6262, 0.7265, 0.8179], ["Nb", 0.9823, 0.7731, 0.6804], ["O", 0.8664, 0.0083, 0.4176], ["O", 0.74, 0.0354, 0.5249], ["O", 0.6505, 0.4971, 0.8088], ["O", 0.0927, 0.8113, 0.8031], ["O", 0.5409, 0.642, 0.7611], ["O", 0.8884, 0.3736, 0.8891], ["O", 0.1586, 0.5813, 0.4451], ["Nb", 0.3832, 0.7155, 0.8832], ["O", 0.5218, 0.6668, 0.8984], ["O", 0.5214, 0.9493, 0.4851], ["O", 0.6854, 0.8269, 0.5375], ["O", 0.6987, 0.7884, 0.9216], ["Nb", 0.9557, 0.5464, 0.7354], ["O", 0.244, 0.2919, 0.8606], ["O", 0.123, 0.9193, 0.5844], ["O", 0.9877, 0.7692, 0.4297], ["O", 0.3875, 0.3033, 0.9122], ["O", 0.8853, 0.518, 0.8309], ["Nb", 0.4143, 0.9934, 0.9352], ["O", 0.3691, 0.8393, 0.7032], ["O", 0.9485, 0.2435, 0.685], ["O", 0.5818, 0.5689, 0.3756], ["O", 0.6097, 0.5217, 0.7039], ["Nb", 0.4642, 0.7391, 0.7926], ["O", 0.5766, 0.0243, 0.9215], ["O", 0.1798, 0.5533, 0.9705], ["O", 0.8429, 0.2217, 0.9452], ["O", 0.7012, 0.2684, 0.8132], ["O", 0.3824, 0.417, 0.8126], ["Nb", 0.4817, 0.9748, 0.6114], ["Nb", 0.9652, 0.5267, 0.8769], ["Al", 0.7714, 0.935, 0.72], ["O", 0.4478, 0.0478, 0.3894], ["O", 0.8712, 0.1595, 0.8531], ["Al", 0.1657, 0.6826, 0.7887], ["O", 0.5859, 0.6613, 0.9673], ["O", 0.6506, 0.1547, 0.3658], ["O", 0.886, 0.1812, 0.7731], ["Nb", 0.6349, 0.5111, 0.745], ["O", 0.319, 0.8843, 0.3678], ["O", 0.4948, 0.1377, 0.8683], ["Nb", 0.2301, 0.2376, 0.9041], ["O", 0.2209, 0.7207, 0.9077], ["O", 0.3274, 0.5463, 0.8751], ["O", 0.1138, 0.1341, 0.9829], ["O", 0.8584, 0.8134, 0.7073], ["O", 0.1183, 0.8296, 0.6986], ["O", 0.3632, 0.0541, 0.7041], ["O", 0.9057, 0.8588, 0.3665], ["O", 0.0373, 0.0814, 0.6305], ["O", 0.2514, 0.1788, 0.3829], ["O", 0.8049, 0.5667, 0.7504], ["Nb", 0.7084, 0.9178, 0.8943], ["Nb", 0.2445, 0.9434, 0.7173], ["O", 0.1785, 0.6891, 0.3788], ["O", 0.8673, 0.8839, 0.9884], ["Nb", 0.664, 0.6168, 0.928], ["Nb", 0.8746, 0.2499, 0.7307], ["Nb", 0.9658, 0.8324, 0.8415], ["O", 0.1225, 0.0592, 0.7], ["O", 0.2763, 0.9639, 0.5202], ["Nb", 0.9875, 0.9295, 0.6143], ["O", 0.2327, 0.9461, 0.7609], ["O", 0.4813, 0.1911, 0.8049], ["Nb", 0.2602, 0.4565, 0.8431], ["Nb", 0.0795, 0.638, 0.4133], ["O", 0.2412, 0.9189, 0.9612], ["O", 0.9898, 0.5156, 0.3928], ["O", 0.8468, 0.8677, 0.8741], ["O", 0.9673, 0.388, 0.9787], ["O", 0.7531, 0.5984, 0.8801], ["O", 0.3503, 0.0683, 0.589], ["O", 0.8579, 0.0682, 0.7129], ["O", 0.3947, 0.8717, 0.9019], ["O", 0.5427, 0.3828, 0.762], ["O", 0.0514, 0.1838, 0.8998], ["Nb", 0.1802, 0.9736, 0.8115], ["O", 0.161, 0.3411, 0.9352], ["O", 0.5764, 0.2619, 0.9555], ["O", 0.6151, 0.9274, 0.8552], ["O", 0.7864, 0.543, 0.9535], ["O", 0.9158, 0.9397, 0.6598], ["O", 0.4005, 0.7362, 0.8384], ["O", 0.337, 0.9963, 0.828], ["Nb", 0.279, 0.0187, 0.3944], ["Nb", 0.543, 0.3301, 0.8989], ["O", 0.0951, 0.4559, 0.8632], ["Nb", 0.3547, 0.9203, 0.4794], ["O", 0.7375, 0.8834, 0.7597], ["Nb", 0.7099, 0.8741, 0.8036], ["Nb", 0.5374, 0.3482, 0.8075], ["Nb", 0.8481, 0.859, 0.422], ["O", 0.9816, 0.3845, 0.7375], ["O", 0.6204, 0.9899, 0.5887], ["Nb", 0.677, 0.9153, 0.4995], ["O", 0.6598, 0.0482, 0.8065], ["Al", 0.0766, 0.4574, 0.95], ["O", 0.8569, 0.9615, 0.8146], ["O", 0.7296, 0.7816, 0.3957], ["O", 0.8476, 0.3464, 0.3659], ["O", 0.3864, 0.3825, 0.3662], ["O", 0.8641, 0.9394, 0.5851], ["O", 0.5178, 0.8904, 0.7892], ["Nb", 0.7457, 0.5988, 0.8333], ["O", 0.5897, 0.4691, 0.9203], ["O", 0.1183, 0.1039, 0.7999]]}, "structure_after_r2scan": {"lattice_angstrom": [[11.361, 0.0, 0.0], [0.0, 11.361, 0.0], [0.0, 0.0, 40.6]], "sites_fractional": [["Ge", 0.0033, 0.968, 0.3488], ["Ge", 0.2882, 0.2793, 0.3481], ["Ge", 0.9495, 0.4553, 0.3518], ["Ge", 0.2545, 0.7594, 0.3468], ["Ge", 0.5323, 0.0584, 0.3518], ["Ge", 0.7488, 0.2482, 0.3424], ["Ge", 0.4957, 0.4895, 0.3504], ["Ge", 0.7655, 0.7725, 0.3509], ["Ge", 0.1211, 0.375, 0.319], ["Ge", 0.3852, 0.136, 0.3122], ["Ge", 0.123, 0.8636, 0.3099], ["Ge", 0.3804, 0.6238, 0.316], ["Ge", 0.6188, 0.3761, 0.312], ["Ge", 0.8853, 0.1164, 0.316], ["Ge", 0.6236, 0.889, 0.319], ["Ge", 0.8632, 0.6158, 0.3176], ["Ge", 0.0048, 0.2484, 0.281], ["Ge", 0.2524, 0.0015, 0.2799], ["Ge", 0.9908, 0.7386, 0.2793], ["Ge", 0.2467, 0.5029, 0.2815], ["Ge", 0.5034, 0.2531, 0.2765], ["Ge", 0.7521, 0.9998, 0.2806], ["Ge", 0.5023, 0.7543, 0.2817], ["Ge", 0.7458, 0.4997, 0.279], ["Ge", 0.125, 0.125, 0.2448], ["Ge", 0.375, 0.375, 0.2448], ["Ge", 0.125, 0.625, 0.2448], ["Ge", 0.375, 0.875, 0.2448], ["Ge", 0.625, 0.125, 0.2448], ["Ge", 0.875, 0.375, 0.2448], ["Ge", 0.625, 0.625, 0.2448], ["Ge", 0.875, 0.875, 0.2448], ["Ge", 0.0, 0.0, 0.2099], ["Ge", 0.25, 0.25, 0.2099], ["Ge", 0.0, 0.5, 0.2099], ["Ge", 0.25, 0.75, 0.2099], ["Ge", 0.5, 0.0, 0.2099], ["Ge", 0.75, 0.25, 0.2099], ["Ge", 0.5, 0.5, 0.2099], ["Ge", 0.75, 0.75, 0.2099], ["Ge", 0.125, 0.375, 0.1749], ["Ge", 0.375, 0.125, 0.1749], ["Ge", 0.125, 0.875, 0.1749], ["Ge", 0.375, 0.625, 0.1749], ["Ge", 0.625, 0.375, 0.1749], ["Ge", 0.875, 0.125, 0.1749], ["Ge", 0.625, 0.875, 0.1749], ["Ge", 0.875, 0.625, 0.1749], ["Ge", 0.0, 0.25, 0.1399], ["Ge", 0.25, 0.0, 0.1399], ["Ge", 0.0, 0.75, 0.1399], ["Ge", 0.25, 0.5, 0.1399], ["Ge", 0.5, 0.25, 0.1399], ["Ge", 0.75, 0.0, 0.1399], ["Ge", 0.5, 0.75, 0.1399], ["Ge", 0.75, 0.5, 0.1399], ["Ge", 0.125, 0.125, 0.1049], ["Ge", 0.375, 0.375, 0.1049], ["Ge", 0.125, 0.625, 0.1049], ["Ge", 0.375, 0.875, 0.1049], ["Ge", 0.625, 0.125, 0.1049], ["Ge", 0.875, 0.375, 0.1049], ["Ge", 0.625, 0.625, 0.1049], ["Ge", 0.875, 0.875, 0.1049], ["Ge", 0.9982, 0.0059, 0.0719], ["Ge", 0.2553, 0.2446, 0.0709], ["Ge", 0.0018, 0.5012, 0.0698], ["Ge", 0.2501, 0.7495, 0.0695], ["Ge", 0.4979, 0.9989, 0.0688], ["Ge", 0.7435, 0.2565, 0.0692], ["Ge", 0.51, 0.4968, 0.0674], ["Ge", 0.747, 0.7443, 0.0694], ["Ge", 0.137, 0.3764, 0.038], ["Ge", 0.3685, 0.1218, 0.0321], ["Ge", 0.1165, 0.8801, 0.0376], ["Ge", 0.3813, 0.6277, 0.0348], ["Ge", 0.6237, 0.3618, 0.0264], ["Ge", 0.8746, 0.1321, 0.0375], ["Ge", 0.6134, 0.862, 0.0348], ["Ge", 0.8737, 0.6182, 0.0332], ["Ge", 0.0172, 0.2474, 0.0049], ["Ge", 0.2029, 0.0218, 0.9988], ["Ge", 0.9653, 0.7836, 0.0052], ["Ge", 0.2687, 0.4864, 0.0013], ["Ge", 0.4558, 0.2589, 0.9887], ["Ge", 0.7628, 0.9809, 0.0099], ["Ge", 0.4761, 0.761, 0.9929], ["Ge", 0.8044, 0.4666, 0.9927], ["Nb", 0.6792, 0.1567, 0.9405], ["O", 0.9832, 0.6904, 0.8626], ["O", 0.3634, 0.3835, 0.9811], ["O", 0.598, 0.9191, 0.7001], ["O", 0.7824, 0.0639, 0.9066], ["Nb", 0.2419, 0.9236, 0.5638], ["O", 0.038, 0.7522, 0.9674], ["O", 0.4605, 0.8984, 0.9701], ["Nb", 0.765, 0.1417, 0.8108], ["O", 0.0573, 0.9485, 0.8461], ["Nb", 0.4403, 0.0639, 0.819], ["O", 0.8018, 0.7513, 0.8198], ["Nb", 0.1948, 0.7524, 0.9533], ["O", 0.6965, 0.2776, 0.7154], ["O", 0.2741, 0.9914, 0.4384], ["O", 0.1607, 0.5665, 0.8162], ["O", 0.9331, 0.5853, 0.6915], ["O", 0.9873, 0.5417, 0.9223], ["O", 0.3503, 0.8209, 0.5773], ["O", 0.9743, 0.7402, 0.6302], ["Nb", 0.4508, 0.9216, 0.681], ["O", 0.2938, 0.7638, 0.4687], ["Al", 0.7018, 0.9011, 0.5576], ["Nb", 0.8772, 0.219, 0.8935], ["O", 0.4813, 0.0393, 0.6439], ["O", 0.2637, 0.0911, 0.9129], ["O", 0.6944, 0.0647, 0.978], ["O", 0.109, 0.9929, 0.3806], ["O", 0.0374, 0.6019, 0.7578], ["O", 0.4343, 0.828, 0.6408], ["O", 0.3372, 0.7111, 0.9704], ["O", 0.6475, 0.2372, 0.8961], ["O", 0.4002, 0.133, 0.9625], ["O", 0.7569, 0.8358, 0.4619], ["O", 0.2687, 0.7322, 0.7795], ["Nb", 0.9489, 0.0633, 0.6706], ["O", 0.5109, 0.3794, 0.8565], ["O", 0.5954, 0.7246, 0.813], ["Nb", 0.945, 0.7473, 0.6782], ["O", 0.8651, 0.9998, 0.4181], ["O", 0.7092, 0.9947, 0.5219], ["O", 0.6207, 0.5047, 0.81], ["O", 0.0454, 0.8042, 0.7992], ["O", 0.4904, 0.6582, 0.7587], ["O", 0.8583, 0.379, 0.8865], ["O", 0.147, 0.563, 0.4451], ["Nb", 0.3653, 0.7208, 0.8854], ["O", 0.5048, 0.677, 0.9008], ["O", 0.4957, 0.913, 0.4811], ["O", 0.6583, 0.7823, 0.5308], ["O", 0.6926, 0.7914, 0.9252], ["Nb", 0.9177, 0.5303, 0.7356], ["O", 0.2307, 0.2981, 0.8598], ["O", 0.0936, 0.8893, 0.5829], ["O", 0.9867, 0.762, 0.4283], ["O", 0.3707, 0.3017, 0.912], ["O", 0.8556, 0.5228, 0.8311], ["Nb", 0.3995, 0.9971, 0.9365], ["O", 0.3409, 0.814, 0.7021], ["O", 0.9181, 0.2185, 0.6798], ["O", 0.5844, 0.5663, 0.3753], ["O", 0.5939, 0.5405, 0.7043], ["Nb", 0.4233, 0.7468, 0.7939], ["O", 0.5659, 0.0222, 0.9207], ["O", 0.1689, 0.552, 0.9709], ["O", 0.8229, 0.2365, 0.9408], ["O", 0.6639, 0.2683, 0.8127], ["O", 0.3625, 0.4402, 0.8112], ["Nb", 0.4517, 0.9452, 0.608], ["Nb", 0.945, 0.5274, 0.8783], ["Al", 0.7392, 0.9136, 0.7194], ["O", 0.4438, 0.049, 0.3878], ["O", 0.8541, 0.1766, 0.8477], ["Al", 0.125, 0.6757, 0.7882], ["O", 0.5684, 0.6657, 0.9688], ["O", 0.6481, 0.1551, 0.3651], ["O", 0.8257, 0.1659, 0.7682], ["Nb", 0.599, 0.5381, 0.7462], ["O", 0.3175, 0.8871, 0.3654], ["O", 0.4503, 0.0892, 0.8605], ["Nb", 0.2108, 0.2403, 0.9037], ["O", 0.2072, 0.7191, 0.9097], ["O", 0.3099, 0.5497, 0.8755], ["O", 0.103, 0.1346, 0.9844], ["O", 0.8306, 0.7943, 0.7078], ["O", 0.0871, 0.7976, 0.6943], ["O", 0.3283, 0.0273, 0.6945], ["O", 0.9026, 0.8569, 0.365], ["O", 0.9832, 0.0516, 0.6239], ["O", 0.2481, 0.1822, 0.3813], ["O", 0.7722, 0.5656, 0.7532], ["Nb", 0.6937, 0.92, 0.8969], ["Nb", 0.2085, 0.9167, 0.71], ["O", 0.192, 0.6863, 0.3813], ["O", 0.8622, 0.8856, 0.989], ["Nb", 0.6506, 0.6243, 0.9309], ["Nb", 0.8322, 0.2234, 0.7239], ["Nb", 0.9376, 0.834, 0.8443], ["O", 0.0891, 0.0301, 0.69], ["O", 0.2536, 0.9464, 0.5181], ["Nb", 0.9521, 0.8908, 0.61], ["O", 0.1869, 0.9336, 0.7525], ["O", 0.4391, 0.2131, 0.8], ["Nb", 0.2398, 0.4621, 0.8436], ["Nb", 0.0814, 0.6315, 0.4126], ["O", 0.2297, 0.9262, 0.9618], ["O", 0.9897, 0.5175, 0.3901], ["O", 0.8484, 0.8747, 0.8803], ["O", 0.9535, 0.3909, 0.9804], ["O", 0.7306, 0.6068, 0.8815], ["O", 0.3215, 0.0387, 0.5879], ["O", 0.8259, 0.042, 0.7081], ["O", 0.3722, 0.8764, 0.9026], ["O", 0.5303, 0.3962, 0.7604], ["O", 0.033, 0.1933, 0.896], ["Nb", 0.1257, 0.9673, 0.8022], ["O", 0.144, 0.3393, 0.9359], ["O", 0.5668, 0.2729, 0.9548], ["O", 0.6263, 0.8929, 0.8574], ["O", 0.7697, 0.5452, 0.9554], ["O", 0.8816, 0.9048, 0.6561], ["O", 0.3768, 0.7422, 0.8398], ["O", 0.2804, 0.0118, 0.8139], ["Nb", 0.2742, 0.0217, 0.3915], ["Nb", 0.5226, 0.3431, 0.9004], ["O", 0.0741, 0.4554, 0.8644], ["Nb", 0.3275, 0.9067, 0.4755], ["O", 0.706, 0.8847, 0.7607], ["Nb", 0.6761, 0.876, 0.8055], ["Nb", 0.5135, 0.3649, 0.8072], ["Nb", 0.8473, 0.8498, 0.4193], ["O", 0.9255, 0.3681, 0.7348], ["O", 0.588, 0.9396, 0.5842], ["Nb", 0.6529, 0.8786, 0.4942], ["O", 0.6203, 0.047, 0.8084], ["Al", 0.0627, 0.4575, 0.9515], ["O", 0.8199, 0.9648, 0.8174], ["O", 0.7271, 0.774, 0.3931], ["O", 0.8456, 0.3468, 0.3646], ["O", 0.386, 0.3835, 0.3654], ["O", 0.8293, 0.8864, 0.581], ["O", 0.4763, 0.9006, 0.7914], ["Nb", 0.7207, 0.6048, 0.8352], ["O", 0.5718, 0.4798, 0.9209], ["O", 0.0476, 0.0863, 0.7884]]}, "definitions": "The barrier for holes is the channel's valence edge less the insulator's, and that for electrons is the insulator's conduction edge less the channel's. By our own rule, the glass's valence edge passes over one filled level for every 20 anions, which in oxides usually puts it 0.2 to 0.7 eV under the highest, and with nitrogen can put it further. Its conduction edge passes over up to as many empty levels that are spread over fewer than ten atoms.", "run_times": ["r²SCAN and HSE06 on the channel's crystal in our DFT code (8 atoms): 44 s on 16 vCPUs (Intel Xeon).", "melt, quench and vibrations of the glass with PET-MAD, 6 runs (102 atoms): 1,402 to 2,180 s each on 4 vCPUs (AMD EPYC).", "r²SCAN relaxation of the glass in our DFT code, 6 runs (102 atoms): 174 to 1,583 s each on 16 vCPUs (AMD EPYC, Intel Xeon).", "levels of the glass in our DFT code, once with HSE06 and twice with dielectric-dependent PBE0, 6 runs (102 atoms): 289 to 652 s each on 16 vCPUs (AMD EPYC, Intel Xeon).", "melt and quench of the insulator on the channel with PET-MAD, 10 runs (233 atoms): 970 to 1,464 s each on 16 vCPUs (AMD EPYC).", "r²SCAN relaxation of the stack in our DFT code, 10 runs (233 atoms): 379 to 1,025 s each on 16 vCPUs (AMD EPYC, Intel Xeon)."]}